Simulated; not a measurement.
{"formula": "BiSnBS4", "space_group": "P2_1", "property": "electronic permittivity and Born charges", "method": {"name": "HSE06 perturbation theory, with the ions held, on the structure from r²SCAN+rVV10", "program": "dft", "known_error": "In our tests of HSE06 on 19 crystals without moments, the electronic permittivity was typically 2% from the measured one, and at worst 35% too low."}, "notes": ["The indices and the reflectance, at normal incidence, hold well below the gap and above the vibrations, and the polarisability is by Clausius and Mossotti's relation. A single permittivity is a mean over directions, and the single index and the reflectance follow from the mean electronic permittivity. The principal indices are listed lowest first, and the birefringence is their spread.", "Tensors have x along a and y in the plane of a and b, and a Born tensor is that of the atom at its site's listed position, with a row for each direction of the field. An element's sites are numbered in the structure's order.", "The structure's stability wasn't tested in HSE06.", "The values leave out spin–orbit coupling.", "The remaining notes are on the crystal's structure and ground state.", "Without spin–orbit coupling, the gap in r²SCAN+rVV10 of a compound of Pb, Bi or Po can be far wider than the real one, as it is in PbTe and Bi₂Te₃.", "With spin–orbit coupling a gap in r²SCAN+rVV10 is usually too narrow, so it needn't be nearer the real one than the gap without."], "caution": "Some of these results are doubtful; see the notes after them.", "values": {"electronic_permittivity": 7.36, "refractive_index": 2.71, "principal_refractive_indices": [2.545, 2.605, 2.971], "birefringence": 0.425, "reflectance_below_the_gap": 0.213, "electronic_polarisability_Å3_per_formula_unit": 26.4, "electronic_permittivity_tensor": [[6.55, 0, 0.13], [0, 8.83, 0], [0.13, 0, 6.72]], "born_charges_e": [{"site": "Bi", "mean": 3.94, "tensor": [[2.57, -0.25, 0.62], [-0.08, 5.37, 0.31], [0.53, 0.05, 3.89]]}, {"site": "Sn", "mean": 3.03, "tensor": [[2.97, -0.25, -0.03], [0.64, 3.06, 0.03], [-0.32, -0.11, 3.07]]}, {"site": "B", "mean": 1.37, "tensor": [[1.68, 0.36, -0.02], [-0.19, 2.83, 0.25], [0.32, 0.43, -0.39]]}, {"site": "S1", "mean": -2.22, "tensor": [[-2.13, 0.15, -0.42], [0.42, -2.92, 0.34], [-0.5, 0.19, -1.62]]}, {"site": "S2", "mean": -2.35, "tensor": [[-2.03, 0.93, -0.27], [1.18, -2.59, -0.01], [0.17, 0.06, -2.44]]}, {"site": "S3", "mean": -1.85, "tensor": [[-1.29, -0.12, -0.05], [-0.47, -2.88, -0.08], [-0.05, -0.25, -1.38]]}, {"site": "S4", "mean": -1.93, "tensor": [[-1.77, 0.07, 0.17], [0.65, -2.87, -0.17], [-0.15, -0.19, -1.13]]}]}, "structure": {"cell": {"a": 5.979, "b": 6.267, "c": 9.124, "beta": 107.63}, "sites": [["Bi", "2a", 0.1919, 0, 0.355], ["Sn", "2a", 0.2301, 0.0724, 0.9426], ["B", "2a", 0.3468, 0.4963, 0.3032], ["S", "2a", 0.0651, 0.4929, 0.3398], ["S", "2a", 0.0967, 0.4801, 0.9218], ["S", "2a", 0.4931, 0.251, 0.2826], ["S", "2a", 0.5035, 0.7403, 0.2988]], "relaxed_in": "r²SCAN+rVV10", "starting_structure": "a guess, made by putting other elements into another crystal's structure, and relaxing or resizing it with learned potentials"}, "ground_state": {"method": "r²SCAN+rVV10", "program": "dft", "energy_above_hull_meV_per_atom": 0, "magnetic_order": "none"}, "notes_on_the_results": {"notes": ["Those differ slightly, which adds to the error of any difference between the runs, and can by itself fail a check.", "The field's first k-mesh was too coarse, so HSE06's response is from a finer one."]}, "run_times": {"this_property": ["HSE06 single point (14 atoms, 12 k-points): 14 s on 16 vCPUs (AMD EPYC).", "HSE06 DFPT permittivity and Born charges with their ground state (14 atoms, 12 k-points): 9.8 min on 16 vCPUs (AMD EPYC).", "r²SCAN DFPT permittivity and Born charges with their ground state (14 atoms, 12 k-points): 39 s on 16 vCPUs (AMD EPYC).", "r²SCAN DFPT permittivity and Born charges with their ground state (14 atoms, 60 k-points, further k-points of its own for the field's response): 46 s on 16 vCPUs (AMD EPYC).", "HSE06 DFPT permittivity and Born charges with their ground state (14 atoms, 60 k-points, further k-points of its own for the field's response): 1.9 min on 32 vCPUs (AMD EPYC).", "Together these used 4.1 vCPU-hours."]}}